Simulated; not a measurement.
{"formula": "Rb2TlFeCl6", "space_group": "R-3m", "property": "band gap", "method": {"name": "HSE06, without phonons or spin–orbit coupling, but for the values that name the coupling", "program": "dft", "known_error": "In our tests on 44 magnetic insulators of 3d metals, HSE06 missed the measured gap, mostly an edge of absorption, by 0.7 eV on average, and was usually too wide."}, "notes": ["Whether the gap is direct is judged in the zone of the magnetic cell, which is twice as large as the crystal's primitive cell and folds its bands.", "That is with the moments along c, and is only an estimate, since a magnet's band edges may be other states in the two methods.", "The remaining notes are on the crystal's structure and ground state.", "r²SCAN+U+rVV10 can choose the wrong magnetic order, or give one to a crystal that really has none."], "values": {"band_gap_eV": 2.29, "gap_type": "direct", "least_direct_gap_eV": 2.29, "band_gap_with_spin_orbit_eV": 2.23, "sizes_of_the_largest_moments_within_atomic_spheres_μB": {"Fe": 4.09}}, "structure": {"cell": {"a": 7.189, "c": 20.573}, "sites": [["Rb", "6c", 0, 0, 0.2267], ["Tl", "3a", 0, 0, 0], ["Fe", "3b", 0, 0, 0.5], ["Cl", "18h", 0.1569, 0.8431, 0.5672]], "relaxed_in": "r²SCAN+U+rVV10 (U = 2.5 eV on Fe)", "starting_structure": "a calculated one from the Open Quantum Materials Database"}, "ground_state": {"method": "r²SCAN+U+rVV10", "program": "dft", "energy_above_hull_meV_per_atom": 42, "band_gap_eV": 1.83, "band_gap_with_spin_orbit_eV": 1.77, "magnetic_order": "antiferromagnetic"}, "notes_on_the_results": {"notes": ["The gap with spin–orbit coupling is HSE06's, less the 0.06 eV that the coupling takes from the gap in r²SCAN+U+rVV10 on this structure.", "The remaining notes are on the crystal's structure and ground state.", "The crystal's relaxation began in space group Fm-3m with 10 atoms in the primitive cell, and didn't keep that symmetry."]}, "run_times": {"this_property": ["HSE06 single point with band energies (20 atoms, 16 k-points, bands at 2 k-points, spin-polarised): 1.7 min on 16 vCPUs (Intel Xeon).", "PBEsol+U single point (20 atoms, 4 k-points, spin-polarised): 11 s on 4 vCPUs (Intel Xeon).", "HSE06 single point (20 atoms, 16 k-points, spin-polarised): 50 s on 16 vCPUs (Intel Xeon).", "Together these used 42 vCPU-minutes."]}}